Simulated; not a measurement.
{"formula": "PtSe2", "space_group": "Cmcm", "property": "plasma frequency and Fermi velocity", "method": {"name": "r²SCAN", "program": "The DFT code and BoltzTraP2 26.3.1", "known_error": "In our tests on 28 metals, its plasma frequencies missed the measured ones by 13% in the median and were mostly too high, most of all in the magnets Fe and FeSn, at 1.7 and 2.6 times the measured."}, "notes": ["BoltzTraP2 interpolated the bands from 770 irreducible k-points. The sums over the Fermi surface are at 300 K, without spin–orbit coupling. The plasma frequency is Drude's, unscreened. All electrons are taken to have one mean free path λ, which isn't calculated. Correlations that make electrons heavier are left out."], "caution": "Some of these results are doubtful; see the notes after them.", "structure": {"cell": {"a": 3.706, "b": 12.233, "c": 5.359}, "sites": [["Pt", "4c", 0, 0.1652, 0.25], ["Se", "4c", 0, 0.5287, 0.25], ["Se", "4c", 0, 0.8019, 0.25]], "relaxed_in": "r²SCAN", "starting_structure": "a calculated one from the Alexandria database"}, "values": {"plasma_frequency_eV": 5.85, "rms_fermi_velocity_1e5_m_per_s": 9.48, "resistivity_times_mean_free_path_1e-16_ohm_m2": 14.3, "lowest_plasma_frequency_eV": 1.43, "highest_plasma_frequency_eV": 9.91, "resistivity_times_mean_free_path_along_best_axis_1e-16_ohm_m2": 5.08, "resistivity_times_mean_free_path_along_worst_axis_1e-16_ohm_m2": 168}, "measured": ["Measured on PtSe2 (P-3m1): plasma energy 1.09 eV (in the basal plane, 10 K, Drude-Lorentz fit to infrared conductivity).", "Measured on PtSe2 (P-3m1): plasma energy 1.09 eV (in the basal plane, at 10 K, from infrared reflectivity, on a single crystal)."], "ground_state": {"method": "r²SCAN", "program": "dft", "energy_above_hull_meV_per_atom": 113, "magnetic_order": "none"}, "notes_on_the_results": {"notes": ["The plasma frequency is 9.91 eV along c, 1.56 along a and 1.43 along b, with a root mean square of 5.85. On their own k-mesh, these sums have 0.30 states per eV and atom at the Fermi level.", "The resistivity times λ is 5.08 × 10⁻¹⁶ Ω m² along c, 162 along b and 168 along a, with a harmonic mean of 14.3.", "Its free electrons move almost only along one direction. Such a metal often opens a gap by a Peierls distortion, which needs a larger cell or less symmetry than the relaxation allows.", "The remaining notes are on the crystal's structure and ground state.", "The crystal lies 113 meV per atom above another structure of this formula, a measured one (COD 1539198) in space group P-3m1."]}, "run_times": {"this_property": ["r²SCAN single point with band energies (6 atoms, 384 k-points, bands at 122 k-points): 19 s on 4 vCPUs (AMD EPYC).", "r²SCAN single point with band energies, 4 runs (6 atoms, 384 k-points): from 9 s (bands at 320 k-points) to 15 s (bands at 770 k-points) on 16 vCPUs (AMD EPYC), summing to 49 s.", "BoltzTraP2, band interpolation and Boltzmann transport, 3 runs (6 atoms, 4 bands): from 4 s (122 irreducible k-points) to 6 s (770 irreducible k-points) on 4 vCPUs (AMD EPYC), summing to 14 s.", "Together these used 15 vCPU-minutes."]}}